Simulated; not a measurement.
{"formula": "CuAlBr4", "space_group": "P-42c", "property": "point defect", "of": {"defect": "Si on Al's site"}, "method": {"name": "r²SCAN+rVV10 supercell at one k-point, searched from several starting structures in PBEsol, corrected for its size, and set against HSE06's band edges", "program": "VASP 6.6.1, with our DFT code for the band edges and the permittivity, and pydefect 0.10.1 for the correction"}, "notes": ["Charges from +1 to −1 were calculated, in a supercell of 48 atoms whose images lie 11.2 Å apart. There, at one mean-value k-point, away from Γ, VASP relaxed ten defect structures with PBEsol, and then, with r²SCAN+rVV10, the best at each charge that the defect held. A relaxation stops, often at its first step in the second functional, once it is predicted to gain under 4 meV more in the first or 8 meV in the second, and that gain is counted. One that runs out of steps may have up to 50 meV left. The size correction (after Kumagai and Oba) uses a static permittivity of 4.6 to 5.6 by axis.", "The remaining notes are on the crystal's structure and ground state.", "r²SCAN+rVV10 puts Cu's and Ag's filled d levels too high, so such a compound's gap is typically 1 to 2 eV too narrow, and can close."], "caution": "Some of these results are doubtful; see the notes after them.", "structure": {"cell": {"a": 5.617, "c": 10.573}, "sites": [["Cu", "2e", 0, 0, 0], ["Al", "2b", 0.5, 0, 0.25], ["Br", "8n", 0.2479, 0.265, 0.6267]], "relaxed_in": "r²SCAN+rVV10", "starting_structure": "a measured one from the Crystallography Open Database"}, "values": {"host_band_gap_eV": 3.99, "stable_charges": [1, 0, -1], "transition_levels": [{"charges": "+1/0", "above_valence_band_eV": 2.13, "below_conduction_band_eV": 1.86}, {"charges": "0/-1", "above_valence_band_eV": 2.32, "below_conduction_band_eV": 1.66}], "formation_energy_with_fermi_level_at_valence_band_top_eV": {"+1": 0.05, "0": 2.18, "-1": 4.5}, "formation_energy_with_fermi_level_in_mid_gap_eV": 2.04, "growth_for_these_energies": {"chemical_potentials_from_elements_at_0_K_eV": {"Si": -1.3, "Al": -2.62}, "in_equilibrium_with": ["elemental Cu", "solid AlBr₃ (structure by analogy)", "solid SiBr₄ from the Materials Project"]}, "unpaired_electrons": {"+1": 0, "0": 1, "-1": 0}, "capture_of_a_carrier": {"charge_before": 0, "captures": "hole", "zero_phonon_line_eV": 2.13, "relaxation_energy_eV": 1.03, "mean_phonon_energy_meV": 16, "huang_rhys_factor": 64.4, "classical_barrier_to_nonradiative_capture_eV": 0.29, "emission_peak_if_radiative_eV": 1.1, "emission_width_at_300_K_eV": 0.55}}, "ground_state": {"method": "r²SCAN+rVV10", "program": "our DFT code", "energy_above_hull_meV_per_atom": 0, "magnetic_order": "none"}, "notes_on_the_results": {"notes": ["Aligned by the mean electrostatic potential, HSE06's valence-band top lies 1.06 eV below r²SCAN+rVV10's, and its conduction-band bottom 0.22 eV above r²SCAN+rVV10's, whose gap is 2.70 eV with the supercell's settings. Unless it is said below, a deep level stays put while those edges move, so its depth changes by that edge's shift.", "At a charge of +1, it has 4 Br at 2.22 Å, where Al had 4 Br at 2.32 Å. At a charge of 0, with one unpaired electron and 75% of the atoms' spin on one Si and two Br, it has 4 Br at 2.35 to 2.44 Å, where Al had 4 Br at 2.32 Å. At a charge of −1, it has 4 Br at 2.51 to 2.67 Å, where Al had 4 Br at 2.32 Å, and lies 0.6 Å off the site, and 2 Br atoms have moved 0.7 Å away from the defect's site.", "By these energies the crystal can't form from Br₂ at 1000 K and 1 bar (−1.08 eV for Br), so the growth that needs the least of that gas is taken, whether or not it is the best.", "At a charge of 0 the defect can capture a hole from the valence-band top, which frees 2.13 eV. The atoms then move, by 6.4 amu^½ Å in mass-weighted distance, and give 1.03 eV to phonons, so the emission peaks at 1.10 eV. Of that relaxation, 0.10 eV is the correction for the cell's size, mostly for the ions' polarisation beyond it. The motion and its forces are only those within the cell. By the forces that set off that motion, the phonons' mean energy is 16 meV, and so the Huang–Rhys factor is 64. That makes the band 0.30 eV wide at half its height in the cold, and 0.55 eV at 300 K. The two states' parabolas cross 0.29 eV up, which is the classical barrier to capture without light. Any error in HSE06's gap passes into these energies. Stiff modes rule the phonons' mean energy, so the Huang–Rhys factor is a lower bound. In our tests in GaN, this method's emission peaks were 0.15 to 0.9 eV too low.", "The charge 0 is stable by only 0.10 eV, which is within this method's error, so it may not be stable at all. Only the nearest neighbours are listed, so longer bonds may be left out. HSE06 often makes so wide a gap too narrow, by a few tenths of an eV or, in the widest, by over 2 eV, so levels may lie further from one edge or both than is given, and one just inside the true gap may be missed. The edges' error also passes into the formation energies of charged states, and of those with a shallow or localised carrier."], "on_the_method": {"known_error": "Twenty donors' levels were 0.15 eV from measured ones on average, but the seven deeper than 0.1 eV were 0.4 off and the worst 1.4; formation energies were 0.5 eV off for Schottky and Frenkel pairs, nearly all in halides, and a like calculation of neutral oxygen vacancies was 0.8 eV off."}}, "run_times": {"this_property": ["Our DFT code, r²SCAN single point, 2 runs (12 atoms): 8 s (36 k-points) and 15 s (128 k-points) on 4 vCPUs (AMD EPYC).", "Our DFT code, r²SCAN single point with band energies, 3 runs (12 atoms): from 6 s (36 k-points, bands at 6 k-points) to 17 s (36 k-points, bands at 43 k-points) on 4 vCPUs (AMD EPYC), summing to 37 s.", "Our DFT code, HSE06 single point with band energies (12 atoms, 32 k-points, bands at 1 k-point): 52 s on 16 vCPUs (AMD EPYC).", "Our DFT code, r²SCAN DFPT Γ-point phonons, permittivity and Born charges with their ground state (12 atoms, 75 k-points, further k-points of its own for the field's response): 38 s on 16 vCPUs (AMD EPYC).", "pydefect, finite-size charge corrections, 11 runs: 1 to 2 s each on 4 vCPUs (AMD EPYC), summing to 21 s.", "Its runs, timed or not, include those on the perfect crystal, and any on an element, but not those behind its hull of competing phases."]}}